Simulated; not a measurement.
{"material": "Zr₂Pd on BP(001)", "family": "metallic compounds on III–V and II–VI semiconductors", "design": {"semiconductor": "BP", "face": "(001)", "contact": "Zr2Pd"}, "name": "Zr₂Pd on BP(001)", "semiconductor": "BP", "semiconductor_face": "(001)", "contact": "Zr2Pd", "contact_structure": "relaxed from COD 1522408", "contact_space_group": "I4/mmm", "spin": "none, so any magnetic order is left out", "terminating_element": null, "segregated_element": null, "method": "Periodic cells of alternating semiconductor and contact, each with two interfaces and its own orientation of the contact, which takes the strain. The learned potential PET-MAD chose each cell's endings and arrangement. Our DFT code then relaxed all but the semiconductor's middle in r²SCAN (PAW, 480 eV). A barrier joins r²SCAN's Fermi level to the bulk's HSE06 band edges through the electrostatic potential in that middle, with spin–orbit coupling in the valence edge. It and the interface energy are means of the cell's two interfaces. The interface energy is against the bulk semiconductor and the strained contact, whose strain energy is the learned potential's, at the chemical potentials given, which are in the middle of any range that is left free, and against the pure element for any added atoms. That with no reservoir has each cell at the potentials that favour it least, of those that the two crystals allow. A relaxation has settled once its forces are under 0.12 eV/Å and the next step promises under 0.03 eV, or once they are under 0.35 eV/Å and two steps have gained under 0.03 eV.", "check_against_measurements": {"summary": "This method failed its comparison with measurements on such contacts. Against 47 published barriers of cleanly laid contacts on III–V crystals, nearly all pure metals and two on an antimony-covered face, it was 0.30 eV off (root mean square), and 0.19 eV too low on average. The difference between two contacts on one crystal was 0.22 eV off, which is worse than the 0.17 eV of predicting none, though the difference between two semiconductors under one metal did beat that. These compounds, the ordered alloys and interface energies are unchecked. So these values are this method's, and aren't known to be a real contact's.", "properties": {}}, "notes": ["every interface is clean and at 0 K; the search lets the outer 3 to 4 Å of each crystal mix, which for a reactive metal can take up most or all of the contact, as that may be only 11 Å thick", "the search is short and can miss the lowest arrangement, and the barriers have no image lowering or band bending", "the k-mesh is shifted to leave out the zone's centre, so states at a band's very edge aren't sampled; a negative barrier means that the Fermi level lies in the band, and its size is rough", "VASP supplied the band edges' small steps from the k-mesh to the true extrema, and the spin–orbit shift"], "caution": "Some of these results are doubtful; see the notes after them.", "electron_barrier_eV": 0.86, "hole_barrier_eV": 1.08, "hse06_band_gap_eV": 1.95, "interface_energy_J_per_m2": 0.07, "interface_energy_with_no_reservoir_J_per_m2": 0.61, "values_are": "means over the cells", "cells_without_a_result": 0, "barrier_standard_error_eV": 0.11, "barrier_standard_error_is": "from these cells' scatter", "chemical_potentials_against_the_elements_eV": {"B": -0.48, "P": -0.48, "Zr": -0.38, "Pd": -0.75}, "cells": [{"contact_face": "(001)", "contact_strains_percent": [-3.9, -3.9], "area_angstrom2": 51.3, "formula": "B45P52Pd16Zr29", "electron_barrier_eV": 0.97, "hole_barrier_eV": 0.97, "interface_energy_J_per_m2": -0.02, "rough_electron_barriers_at_the_semiconductors_upper_and_lower_faces_from_the_field_in_its_middle_eV": [1.04, 0.91], "k_mesh": [4, 4, 1], "largest_force_eV_per_angstrom": 0.087, "relaxation_settled": true, "thickest_mixed_layer_angstrom": 2.4, "contact_atoms": 45, "contact_atoms_over_3.6_angstrom_from_the_semiconductors": 22, "structure_from_the_learned_potential": {"lattice_angstrom": [[3.205, 6.409, 0.0], [-6.409, 3.205, 0.0], [-0.712, -1.645, 39.656]], "species": ["Pd", "Pd", "Pd", "Pd", "Pd", "P", "P", "Zr", "Zr", "Zr", "Zr", "P", "P", "P", "P", "P", "B", "B", "B", "B", "B", "P", "P", "P", "P", "P", "B", "B", "B", "B", "B", "P", "P", "P", "P", "P", "B", "B", "B", "B", "B", "P", "P", "P", "P", "P", "B", "B", "B", "B", "B", "P", "P", "P", "P", "P", "B", "B", "B", "B", "B", "P", "P", "P", "P", "P", "B", "B", "B", "B", "B", "P", "P", "P", "P", "P", "B", "B", "B", "B", "B", "P", "P", "P", "P", "P", "B", "B", "B", "B", "B", "P", "P", "P", "P", "P", "B", "B", "B", "B", "B", "P", "P", "P", "Pd", "P", "Zr", "Zr", "Zr", "Zr", "Zr", "P", "Pd", "Pd", "Pd", "Pd", "Pd", "Zr", "Zr", "Zr", "Zr", "Zr", "Zr", "Zr", "Zr", "Zr", "Zr", "Pd", "Pd", "Pd", "Pd", "Pd", "Zr", "Zr", "Zr", "Zr", "Zr", "Zr", "Zr", "Zr", "Zr", "Zr"], "cartesian_positions_angstrom": [[0.025, 6.43, -14.042], [1.75, 4.065, -13.96], [-1.746, 8.753, -13.963], [-0.567, 2.338, -13.846], [-2.65, 4.064, -13.826], [-2.418, 6.327, -13.248], [2.441, 6.492, -13.235], [-4.816, 4.81, -12.369], [-0.302, 4.592, -11.935], [-2.939, 1.84, -11.89], [-3.203, 8.007, -11.351], [1.533, 3.115, -10.267], [-4.744, 3.303, -10.265], [-1.454, 6.324, -10.257], [1.456, 6.492, -10.264], [-1.595, 3.212, -10.18], [-3.177, 6.414, -9.145], [3.177, 6.407, -9.145], [-3.196, 3.202, -9.057], [-0.004, 3.209, -9.048], [0.004, 6.408, -8.974], [-3.203, 8.012, -7.972], [-3.195, 4.825, -7.96], [-0.009, 1.586, -7.958], [-3.209, 1.614, -7.901], [0.008, 4.797, -7.897], [-4.806, 4.807, -6.823], [-1.61, 8.022, -6.805], [1.614, 4.797, -6.803], [-1.603, 4.809, -6.796], [-1.6, 1.602, -6.796], [-4.81, 3.21, -5.673], [1.606, 3.199, -5.672], [1.611, 6.405, -5.669], [-1.603, 3.205, -5.664], [-1.608, 6.415, -5.668], [0.002, 6.41, -4.537], [-3.207, 3.203, -4.534], [-3.205, 6.407, -4.532], [0.002, 0.004, -4.531], [0.002, 3.207, -4.534], [-3.205, 1.602, -3.399], [-3.205, 4.807, -3.399], [-3.205, 8.012, -3.399], [0.0, 1.602, -3.399], [0.0, 4.807, -3.399], [1.602, 4.807, -2.266], [-1.602, 1.602, -2.266], [-1.602, 4.807, -2.266], [-1.602, 8.012, -2.266], [-4.807, 4.807, -2.266], [1.602, 6.409, -1.133], [-1.602, 3.205, -1.133], [-1.602, 6.409, -1.133], [-4.807, 3.205, -1.133], [1.602, 3.205, -1.133], [-3.205, 6.409, 0.0], [0.0, 0.0, 0.0], [0.0, 3.205, 0.0], [0.0, 6.409, 0.0], [-3.205, 3.205, 0.0], [-3.205, 8.012, 1.133], [0.0, 1.602, 1.133], [0.0, 4.807, 1.133], [-3.205, 1.602, 1.133], [-3.205, 4.807, 1.133], [-1.602, 4.807, 2.266], [-1.602, 8.012, 2.266], [-4.807, 4.807, 2.266], [1.602, 4.807, 2.266], [-1.602, 1.602, 2.266], [-1.602, 6.409, 3.399], [-4.807, 3.205, 3.399], [1.602, 3.205, 3.399], [1.602, 6.409, 3.399], [-1.602, 3.205, 3.399], [-0.002, 3.208, 4.537], [0.0, 6.407, 4.532], [-3.207, 3.202, 4.531], [-3.205, 6.408, 4.532], [0.004, 0.004, 4.537], [-0.002, 4.811, 5.675], [-3.212, 1.597, 5.666], [-3.202, 4.803, 5.662], [-3.198, 8.01, 5.668], [-0.007, 1.607, 5.677], [-4.801, 4.826, 6.79], [-1.608, 4.787, 6.802], [1.614, 4.805, 6.799], [-1.597, 7.988, 6.808], [-1.628, 1.614, 6.812], [-4.8, 3.207, 7.894], [-4.77, 6.438, 7.932], [-1.609, 3.199, 7.959], [1.579, 6.421, 7.959], [-1.619, 6.366, 7.976], [-3.237, 3.25, 9.009], [0.038, 3.192, 9.021], [-6.356, 3.256, 9.047], [-0.065, 6.194, 9.089], [-3.201, 6.412, 9.123], [-3.122, 8.07, 10.212], [0.413, 1.691, 10.223], [-0.041, 4.61, 10.347], [-3.584, 4.803, 10.571], [-3.297, 2.38, 10.709], [1.513, 6.701, 10.696], [-1.443, 6.54, 11.412], [1.816, 4.096, 12.241], [-1.316, 3.066, 12.243], [-5.305, 3.267, 12.333], [-3.114, 5.092, 12.994], [1.82, 6.793, 13.733], [-0.492, 4.987, 14.011], [-2.402, 7.381, 14.097], [0.884, 2.261, 14.107], [-3.31, 2.673, 14.203], [-5.59, 3.18, 15.815], [-1.066, 2.556, 15.872], [-2.959, 5.072, 15.748], [1.56, 4.503, 15.786], [-0.313, 7.0, 15.93], [-3.29, 2.886, 17.996], [-5.185, 5.438, 17.957], [-0.713, 4.774, 18.012], [-2.642, 7.312, 17.959], [1.867, 6.692, 18.071], [-1.021, 2.569, 19.813], [-2.976, 5.118, 19.866], [1.557, 4.411, 19.843], [-0.422, 7.036, 19.785], [-5.491, 3.168, 19.757], [-3.302, 2.84, 21.613], [-5.213, 5.389, 21.63], [-0.702, 4.785, 21.595], [-2.62, 7.367, 21.626], [1.888, 6.709, 21.61], [-1.058, 2.554, 23.768], [-2.973, 5.057, 23.722], [1.566, 4.488, 23.727], [-0.361, 6.999, 23.764], [-5.514, 3.172, 23.915]]}, "structure_relaxed_in_r2scan": {"lattice_angstrom": [[3.205, 6.409, 0.0], [-6.409, 3.205, 0.0], [-0.663, -1.581, 39.8]], "species": ["Pd", "Pd", "Pd", "Pd", "Pd", "P", "P", "Zr", "Zr", "Zr", "Zr", "P", "P", "P", "P", "P", "B", "B", "B", "B", "B", "P", "P", "P", "P", "P", "B", "B", "B", "B", "B", "P", "P", "P", "P", "P", "B", "B", "B", "B", "B", "P", "P", "P", "P", "P", "B", "B", "B", "B", "B", "P", "P", "P", "P", "P", "B", "B", "B", "B", "B", "P", "P", "P", "P", "P", "B", "B", "B", "B", "B", "P", "P", "P", "P", "P", "B", "B", "B", "B", "B", "P", "P", "P", "P", "P", "B", "B", "B", "B", "B", "P", "P", "P", "P", "P", "B", "B", "B", "B", "B", "P", "P", "P", "Pd", "P", "Zr", "Zr", "Zr", "Zr", "Zr", "P", "Pd", "Pd", "Pd", "Pd", "Pd", "Zr", "Zr", "Zr", "Zr", "Zr", "Zr", "Zr", "Zr", "Zr", "Zr", "Pd", "Pd", "Pd", "Pd", "Pd", "Zr", "Zr", "Zr", "Zr", "Zr", "Zr", "Zr", "Zr", "Zr", "Zr"], "cartesian_positions_angstrom": [[0.067, 6.553, -14.199], [1.414, 4.176, -13.88], [-1.823, 8.553, -13.962], [-0.811, 2.28, -13.953], [-2.954, 3.992, -13.888], [-2.891, 6.298, -13.42], [2.515, 6.44, -13.36], [-5.056, 4.818, -12.342], [-0.9, 4.763, -12.283], [-2.911, 1.801, -11.876], [-3.28, 7.974, -11.381], [1.545, 3.15, -10.214], [-4.786, 3.275, -10.258], [-1.506, 6.341, -10.239], [1.506, 6.511, -10.216], [-1.573, 3.251, -10.219], [-3.198, 6.406, -9.117], [3.176, 6.424, -9.114], [-3.192, 3.207, -9.091], [-0.012, 3.201, -9.051], [-0.0, 6.404, -9.007], [-3.208, 8.016, -7.956], [-3.196, 4.811, -7.959], [-0.001, 1.601, -7.939], [-3.206, 1.614, -7.921], [-0.004, 4.796, -7.908], [-4.803, 4.81, -6.815], [-1.607, 8.022, -6.805], [1.604, 4.797, -6.8], [-1.608, 4.802, -6.799], [-1.602, 1.604, -6.798], [-4.806, 3.21, -5.67], [1.606, 3.201, -5.665], [1.606, 6.407, -5.671], [-1.606, 3.204, -5.662], [-1.604, 6.411, -5.671], [0.002, 6.408, -4.537], [-3.207, 3.202, -4.531], [-3.202, 6.408, -4.533], [0.001, 0.004, -4.535], [-0.002, 3.206, -4.534], [-3.205, 1.602, -3.399], [-3.205, 4.807, -3.399], [-3.205, 8.012, -3.399], [0.0, 1.602, -3.399], [0.0, 4.807, -3.399], [1.602, 4.807, -2.266], [-1.602, 1.602, -2.266], [-1.602, 4.807, -2.266], [-1.602, 8.012, -2.266], [-4.807, 4.807, -2.266], [1.602, 6.409, -1.133], [-1.602, 3.205, -1.133], [-1.602, 6.409, -1.133], [-4.807, 3.205, -1.133], [1.602, 3.205, -1.133], [-3.205, 6.409, 0.0], [0.0, 0.0, 0.0], [0.0, 3.205, 0.0], [0.0, 6.409, 0.0], [-3.205, 3.205, 0.0], [-3.205, 8.012, 1.133], [0.0, 1.602, 1.133], [0.0, 4.807, 1.133], [-3.205, 1.602, 1.133], [-3.205, 4.807, 1.133], [-1.602, 4.807, 2.266], [-1.602, 8.012, 2.266], [-4.807, 4.807, 2.266], [1.602, 4.807, 2.266], [-1.602, 1.602, 2.266], [-1.602, 6.409, 3.399], [-4.807, 3.205, 3.399], [1.602, 3.205, 3.399], [1.602, 6.409, 3.399], [-1.602, 3.205, 3.399], [-0.001, 3.209, 4.534], [-0.001, 6.409, 4.532], [-3.206, 3.202, 4.531], [-3.204, 6.408, 4.532], [0.004, 0.002, 4.534], [-0.0, 4.813, 5.671], [-3.209, 1.6, 5.668], [-3.204, 4.803, 5.663], [-3.196, 8.01, 5.667], [-0.002, 1.606, 5.67], [-4.811, 4.822, 6.792], [-1.602, 4.794, 6.799], [1.615, 4.804, 6.795], [-1.595, 7.994, 6.808], [-1.616, 1.608, 6.804], [-4.791, 3.214, 7.913], [-4.783, 6.431, 7.93], [-1.602, 3.195, 7.954], [1.58, 6.412, 7.939], [-1.631, 6.378, 7.961], [-3.215, 3.27, 9.004], [0.024, 3.204, 9.041], [-6.33, 3.25, 9.078], [-0.07, 6.24, 9.075], [-3.21, 6.41, 9.072], [-3.077, 7.99, 10.218], [0.401, 1.737, 10.278], [-0.04, 4.596, 10.407], [-3.498, 4.812, 10.538], [-3.273, 2.379, 10.706], [1.547, 6.664, 10.632], [-1.344, 6.589, 11.582], [1.82, 4.05, 12.24], [-1.391, 3.049, 12.278], [-5.272, 3.43, 12.397], [-3.102, 5.119, 12.958], [1.782, 6.757, 13.657], [-0.604, 5.046, 14.104], [-2.553, 7.547, 14.177], [0.748, 2.313, 14.209], [-3.354, 2.607, 14.229], [-5.668, 3.226, 15.878], [-1.16, 2.568, 15.944], [-3.077, 5.123, 15.672], [1.457, 4.587, 15.766], [-0.418, 7.052, 16.0], [-3.375, 2.988, 18.028], [-5.248, 5.52, 17.931], [-0.821, 4.828, 17.995], [-2.764, 7.331, 17.944], [1.782, 6.698, 18.137], [-1.124, 2.594, 19.758], [-3.064, 5.166, 20.009], [1.468, 4.471, 19.988], [-0.508, 7.083, 19.707], [-5.57, 3.246, 19.75], [-3.365, 2.882, 21.647], [-5.322, 5.414, 21.656], [-0.785, 4.834, 21.619], [-2.685, 7.448, 21.633], [1.782, 6.781, 21.693], [-1.137, 2.619, 23.85], [-3.046, 5.107, 23.729], [1.491, 4.507, 23.717], [-0.491, 7.075, 23.79], [-5.624, 3.242, 23.968]]}}, {"contact_face": "(001)", "contact_strains_percent": [-3.9, -3.9], "area_angstrom2": 41.1, "formula": "B36P40Pd12Zr24", "electron_barrier_eV": 0.76, "hole_barrier_eV": 1.19, "interface_energy_J_per_m2": 0.15, "k_mesh": [4, 4, 1], "largest_force_eV_per_angstrom": 0.117, "relaxation_settled": true, "thickest_mixed_layer_angstrom": 0.0, "contact_atoms": 36, "contact_atoms_over_3.6_angstrom_from_the_semiconductors": 20, "structure_from_the_learned_potential": {"lattice_angstrom": [[6.409, 0.0, 0.0], [0.0, 6.409, 0.0], [1.588, -1.602, 38.667]], "species": ["Pd", "Pd", "Pd", "Pd", "Zr", "Zr", "Zr", "Zr", "P", "P", "P", "P", "B", "B", "B", "B", "P", "P", "P", "P", "B", "B", "B", "B", "P", "P", "P", "P", "B", "B", "B", "B", "P", "P", "P", "P", "B", "B", "B", "B", "P", "P", "P", "P", "B", "B", "B", "B", "P", "P", "P", "P", "B", "B", "B", "B", "P", "P", "P", "P", "B", "B", "B", "B", "P", "P", "P", "P", "B", "B", "B", "B", "P", "P", "P", "P", "B", "B", "B", "B", "P", "P", "P", "P", "Zr", "Zr", "Zr", "Zr", "Pd", "Pd", "Pd", "Pd", "Zr", "Zr", "Zr", "Zr", "Zr", "Zr", "Zr", "Zr", "Pd", "Pd", "Pd", "Pd", "Zr", "Zr", "Zr", "Zr", "Zr", "Zr", "Zr", "Zr"], "cartesian_positions_angstrom": [[4.8, 3.183, -13.648], [1.6, 6.386, -13.648], [4.799, 6.387, -13.648], [1.598, 3.183, -13.648], [6.409, 1.576, -11.679], [6.409, 4.781, -11.678], [3.205, 1.576, -11.676], [3.205, 4.781, -11.676], [4.809, 6.39, -10.256], [4.809, 3.185, -10.256], [1.603, 3.185, -10.256], [1.603, 6.39, -10.256], [3.208, 3.205, -9.08], [3.209, 6.41, -9.08], [0.004, 6.41, -9.079], [0.004, 3.206, -9.079], [3.207, 4.807, -7.933], [3.207, 1.603, -7.934], [0.002, 4.807, -7.933], [6.411, 1.603, -7.933], [1.605, 1.603, -6.805], [4.81, 4.808, -6.805], [1.604, 4.808, -6.805], [4.809, 1.603, -6.804], [1.604, 0.001, -5.667], [1.604, 3.204, -5.668], [4.808, -0.0, -5.667], [4.808, 3.205, -5.667], [3.206, 3.205, -4.534], [3.206, 0.001, -4.534], [6.411, 3.205, -4.534], [6.411, 0.0, -4.534], [3.205, 4.807, -3.399], [3.205, 1.602, -3.399], [6.409, 4.807, -3.399], [6.409, 1.602, -3.399], [4.807, 1.602, -2.266], [4.807, 4.807, -2.266], [1.602, 1.602, -2.266], [1.602, 4.807, -2.266], [4.807, 3.205, -1.133], [4.807, 0.0, -1.133], [1.602, 3.205, -1.133], [1.602, 0.0, -1.133], [0.0, 0.0, 0.0], [0.0, 3.205, 0.0], [3.205, 0.0, 0.0], [3.205, 3.205, 0.0], [0.0, 1.602, 1.133], [0.0, 4.807, 1.133], [3.205, 1.602, 1.133], [3.205, 4.807, 1.133], [1.602, 4.807, 2.266], [1.602, 1.602, 2.266], [4.807, 4.807, 2.266], [4.807, 1.602, 2.266], [1.602, 0.0, 3.399], [1.602, 3.205, 3.399], [4.807, 0.0, 3.399], [4.807, 3.205, 3.399], [3.205, 3.204, 4.534], [3.204, -0.0, 4.534], [-0.0, 3.204, 4.534], [0.0, -0.0, 4.534], [3.203, 4.806, 5.667], [3.203, 1.602, 5.667], [-0.001, 4.806, 5.667], [-0.001, 1.602, 5.667], [1.601, 1.602, 6.805], [4.805, 1.602, 6.805], [1.601, 4.806, 6.805], [4.805, 4.806, 6.805], [1.6, -0.0, 7.932], [4.805, -0.0, 7.932], [4.805, 3.204, 7.934], [1.6, 3.204, 7.933], [3.202, 0.0, 9.078], [6.407, 0.0, 9.078], [3.202, 3.205, 9.08], [6.407, 3.205, 9.08], [6.392, 1.601, 10.254], [3.187, 1.601, 10.254], [6.392, 4.807, 10.254], [3.187, 4.807, 10.254], [1.577, 3.203, 11.677], [4.782, 3.203, 11.677], [4.782, 6.408, 11.68], [1.577, 6.408, 11.68], [6.391, 4.796, 13.655], [3.184, 4.797, 13.655], [6.389, 1.595, 13.655], [3.185, 1.594, 13.655], [1.581, 6.395, 15.366], [1.581, 3.19, 15.367], [4.786, 6.394, 15.365], [4.786, 3.19, 15.366], [6.388, 1.585, 17.525], [6.388, 4.79, 17.525], [3.184, 1.585, 17.525], [3.184, 4.79, 17.525], [4.785, 3.19, 19.33], [4.785, 6.394, 19.33], [1.58, 3.19, 19.328], [1.58, 6.394, 19.328], [6.388, 1.581, 21.143], [6.388, 4.786, 21.143], [3.182, 1.581, 21.143], [3.182, 4.786, 21.143], [4.787, 3.181, 23.305], [4.787, 6.386, 23.306], [1.582, 3.181, 23.307], [1.583, 6.385, 23.308]]}, "structure_relaxed_in_r2scan": {"lattice_angstrom": [[6.409, 0.0, 0.0], [0.0, 6.409, 0.0], [1.584, -1.61, 38.904]], "species": ["Pd", "Pd", "Pd", "Pd", "Zr", "Zr", "Zr", "Zr", "P", "P", "P", "P", "B", "B", "B", "B", "P", "P", "P", "P", "B", "B", "B", "B", "P", "P", "P", "P", "B", "B", "B", "B", "P", "P", "P", "P", "B", "B", "B", "B", "P", "P", "P", "P", "B", "B", "B", "B", "P", "P", "P", "P", "B", "B", "B", "B", "P", "P", "P", "P", "B", "B", "B", "B", "P", "P", "P", "P", "B", "B", "B", "B", "P", "P", "P", "P", "B", "B", "B", "B", "P", "P", "P", "P", "Zr", "Zr", "Zr", "Zr", "Pd", "Pd", "Pd", "Pd", "Zr", "Zr", "Zr", "Zr", "Zr", "Zr", "Zr", "Zr", "Pd", "Pd", "Pd", "Pd", "Zr", "Zr", "Zr", "Zr", "Zr", "Zr", "Zr", "Zr"], "cartesian_positions_angstrom": [[4.805, 3.194, -13.744], [1.601, 6.398, -13.744], [4.806, 6.398, -13.744], [1.602, 3.194, -13.744], [6.408, 1.597, -11.695], [6.408, 4.802, -11.695], [3.203, 1.597, -11.699], [3.203, 4.802, -11.699], [4.805, 6.404, -10.281], [4.805, 3.199, -10.281], [1.603, 3.199, -10.281], [1.603, 6.404, -10.281], [3.204, 3.2, -9.082], [3.204, 6.405, -9.082], [-0.0, 6.405, -9.085], [-0.0, 3.2, -9.085], [3.205, 4.804, -7.939], [3.205, 1.599, -7.939], [-0.0, 4.804, -7.94], [6.409, 1.599, -7.94], [1.602, 1.6, -6.803], [4.807, 4.804, -6.803], [1.602, 4.804, -6.804], [4.807, 1.6, -6.803], [1.602, -0.002, -5.669], [1.602, 3.203, -5.669], [4.808, -0.002, -5.668], [4.808, 3.203, -5.668], [3.205, 3.204, -4.534], [3.205, -0.001, -4.534], [6.41, 3.204, -4.534], [6.41, -0.001, -4.534], [3.205, 4.807, -3.399], [3.205, 1.602, -3.399], [6.409, 4.807, -3.399], [6.409, 1.602, -3.399], [4.807, 1.602, -2.266], [4.807, 4.807, -2.266], [1.602, 1.602, -2.266], [1.602, 4.807, -2.266], [4.807, 3.205, -1.133], [4.807, 0.0, -1.133], [1.602, 3.205, -1.133], [1.602, 0.0, -1.133], [0.0, 0.0, 0.0], [0.0, 3.205, 0.0], [3.205, 0.0, 0.0], [3.205, 3.205, 0.0], [0.0, 1.602, 1.133], [0.0, 4.807, 1.133], [3.205, 1.602, 1.133], [3.205, 4.807, 1.133], [1.602, 4.807, 2.266], [1.602, 1.602, 2.266], [4.807, 4.807, 2.266], [4.807, 1.602, 2.266], [1.602, 0.0, 3.399], [1.602, 3.205, 3.399], [4.807, 0.0, 3.399], [4.807, 3.205, 3.399], [3.204, 3.204, 4.53], [3.204, -0.001, 4.53], [-0.0, 3.204, 4.53], [-0.0, -0.001, 4.53], [3.202, 4.806, 5.662], [3.202, 1.601, 5.662], [-0.002, 4.806, 5.662], [-0.002, 1.601, 5.662], [1.6, 1.601, 6.794], [4.804, 1.601, 6.794], [1.6, 4.806, 6.794], [4.804, 4.806, 6.794], [1.598, -0.001, 7.927], [4.803, -0.001, 7.927], [4.803, 3.203, 7.926], [1.598, 3.203, 7.926], [3.2, -0.002, 9.069], [6.404, -0.002, 9.069], [3.2, 3.203, 9.066], [6.404, 3.203, 9.066], [6.399, 1.602, 10.259], [3.195, 1.602, 10.259], [6.399, 4.804, 10.259], [3.195, 4.804, 10.259], [1.592, 3.201, 11.66], [4.796, 3.201, 11.66], [4.796, 6.406, 11.656], [1.592, 6.406, 11.656], [6.394, 4.8, 13.693], [3.186, 4.799, 13.693], [6.394, 1.592, 13.693], [3.186, 1.592, 13.693], [1.584, 6.398, 15.408], [1.584, 3.193, 15.406], [4.789, 6.398, 15.404], [4.789, 3.193, 15.403], [6.389, 1.59, 17.541], [6.389, 4.794, 17.541], [3.187, 1.59, 17.541], [3.187, 4.794, 17.541], [4.788, 3.191, 19.397], [4.788, 6.395, 19.397], [1.584, 3.191, 19.39], [1.584, 6.396, 19.39], [6.392, 1.585, 21.266], [6.392, 4.79, 21.266], [3.185, 1.585, 21.266], [3.185, 4.79, 21.266], [4.788, 3.187, 23.419], [4.788, 6.391, 23.419], [1.583, 3.186, 23.421], [1.583, 6.391, 23.421]]}}], "notes_on_the_results": {"notes": ["in cells 1 and 2 the two interfaces together are rich in the semiconductor's anions, as the search could choose among a face's endings and add atoms; a real contact with fewer to draw on could have another barrier", "in 1 of its 2 cells the two crystals have mixed, so the interface isn't abrupt: the barrier there is that of the mixed layer found, and not of the contact's own crystal and face, and the interface energy includes the heat of that reaction, as far as this thin cell and short search let it go", "the search could add or remove atoms at the chemical potentials given, as if from a reservoir, and the interface energy includes what that gained; had the two crystals been their only source, with pure elements left over, the same cells would give 0.61 J/m², or less if those elements reacted in turn"]}, "run_times": ["structure search with the learned potential PET-MAD, 2 runs (112 to 142 atoms): 736 to 756 s each on 16 vCPUs (AMD EPYC).", "r²SCAN relaxation in our DFT code, 2 runs (112 to 142 atoms): 59 to 446 s each on 16 vCPUs (AMD EPYC, Intel Xeon).", "r²SCAN single point in our DFT code (142 atoms): 953 s on 16 vCPUs (Intel Xeon).", "r²SCAN single point in our DFT code (112 atoms): 65 s on 16 vCPUs (AMD EPYC)."]}